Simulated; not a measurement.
{"formula": "Tl2MnBr2Cl2", "space_group": "C2/m", "property": "band gap", "method": {"name": "HSE06, without phonons or spin–orbit coupling, but for the values that name the coupling", "program": "dft", "known_error": "In our tests on 44 magnetic insulators of 3d metals, HSE06 missed the measured gap, mostly an edge of absorption, by 0.7 eV on average, and was usually too wide."}, "notes": ["Whether the gap is direct is judged in the zone of the magnetic cell, which is twice as large as the crystal's primitive cell and folds its bands.", "Excitations within a partly filled d shell can absorb light far below this gap.", "That is with the moments along c, and is only an estimate, since a magnet's band edges may be other states in the two methods.", "The remaining notes are on the crystal's structure and ground state.", "r²SCAN+U+rVV10 can choose the wrong magnetic order, or give one to a crystal that really has none."], "structure": {"cell": {"a": 15.185, "b": 4.04, "c": 7.457, "beta": 116.52}, "sites": [["Tl", "4i", 0.1546, 0, 0.6793], ["Mn", "2a", 0, 0, 0], ["Br", "4i", 0.4837, 0, 0.7373], ["Cl", "4i", 0.1797, 0, 0.1212]], "relaxed_in": "r²SCAN+U+rVV10 (U = 1.7 eV on Mn)", "starting_structure": "a calculated one from the Alexandria database"}, "values": {"band_gap_eV": 3.66, "gap_type": "indirect", "least_direct_gap_eV": 3.93, "band_gap_with_spin_orbit_eV": 3.5, "sizes_of_the_largest_moments_within_atomic_spheres_μB": {"Mn": 4.44}}, "ground_state": {"method": "r²SCAN+U+rVV10", "program": "dft", "energy_above_hull_meV_per_atom": 48, "band_gap_eV": 3.05, "band_gap_with_spin_orbit_eV": 2.89, "magnetic_order": "antiferromagnetic"}, "notes_on_the_results": {"notes": ["The gap with spin–orbit coupling is HSE06's, less the 0.16 eV that the coupling takes from the gap in r²SCAN+U+rVV10 on this structure."]}, "run_times": {"this_property": ["HSE06 single point with band energies (14 atoms, 3×3×3 k-mesh, bands at 8 k-points, spin-polarised): 74 s on 16 vCPUs (Intel Xeon)."]}}